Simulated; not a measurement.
{"formula": "Zr3IrPtAuZn3", "space_group": "P-6", "property": "plasma frequency and Fermi velocity", "method": {"name": "r²SCAN", "program": "The DFT code and BoltzTraP2 26.3.1", "known_error": "In our tests on 28 metals, its plasma frequencies missed the measured ones by 13% in the median and were mostly too high, most of all in the magnets Fe and FeSn, at 1.7 and 2.6 times the measured."}, "notes": ["BoltzTraP2 interpolated the bands from 406 irreducible k-points. The sums over the Fermi surface are at 300 K, without spin–orbit coupling. The plasma frequency is Drude's, unscreened. All electrons are taken to have one mean free path λ, which isn't calculated. Correlations that make electrons heavier are left out."], "values": {"plasma_frequency_eV": 3.33, "rms_fermi_velocity_1e5_m_per_s": 4.06, "resistivity_times_mean_free_path_1e-16_ohm_m2": 19.4, "lowest_plasma_frequency_eV": 2.48, "highest_plasma_frequency_eV": 4.58, "resistivity_times_mean_free_path_along_best_axis_1e-16_ohm_m2": 11.1, "resistivity_times_mean_free_path_along_worst_axis_1e-16_ohm_m2": 31.0}, "structure": {"cell": {"a": 7.283, "c": 3.426}, "sites": [["Zr", "3j", 0.0663, 0.3248, 0], ["Ir", "1b", 0, 0, 0.5], ["Pt", "1d", "1/3", "2/3", 0.5], ["Au", "1e", "2/3", "1/3", 0], ["Zn", "3k", 0.3944, 0.3346, 0.5]], "relaxed_in": "r²SCAN", "starting_structure": "a calculated one from the Open Quantum Materials Database"}, "ground_state": {"method": "r²SCAN", "program": "dft", "energy_above_hull_meV_per_atom": 0, "magnetic_order": "none"}, "notes_on_the_results": {"notes": ["The plasma frequency is 2.48 eV in the ab plane and 4.58 along c, with a root mean square of 3.33. On their own k-mesh, these sums have 0.45 states per eV and atom at the Fermi level.", "The resistivity times λ is 31.0 × 10⁻¹⁶ Ω m² in the ab plane and 11.1 along c, with a harmonic mean of 19.4."]}, "run_times": {"this_property": ["r²SCAN single point with band energies (9 atoms, 432 k-points, bands at 72 k-points): 26 s on 4 vCPUs (AMD EPYC).", "r²SCAN single point with band energies, 4 runs (9 atoms, 432 k-points): from 13 s (bands at 406 k-points) to 20 s (bands at 320 k-points) on 16 vCPUs (AMD EPYC), summing to 67 s.", "BoltzTraP2, band interpolation and Boltzmann transport, 3 runs (9 atoms, 6 bands): from 4 s (72 irreducible k-points) to 5 s (406 irreducible k-points) on 4 vCPUs (AMD EPYC), summing to 13 s.", "Together these used 20 vCPU-minutes."]}}